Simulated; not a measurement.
{"formula": "SrZnF4", "space_group": "I4_1/a", "property": "point defect", "of": {"defect": "F vacancy"}, "method": {"name": "DD-RSH-CAM supercell at one k-point, with the atoms held where r²SCAN left them after a search in PBEsol, and corrected for its size", "program": "VASP 6.6.1, with our DFT code for the band gap and the permittivities, and pydefect 0.10.1 for the correction", "known_error": "Seven anion vacancies' levels were 0.2 eV from measured ones on average."}, "notes": ["Charges from +1 to −1 were calculated, in a supercell of 60 atoms whose images lie 10.4 Å apart. There, at one mean-value k-point, away from Γ, VASP relaxed five defect structures with PBEsol, and then, with r²SCAN, the best at each charge that the defect held. A relaxation stops, often at its first step in the second functional, once it is predicted to gain under 4 meV more in the first or 8 meV in the second, and that gain is counted. One that runs out of steps may have up to 50 meV left. The size correction (after Kumagai and Oba) uses a static permittivity of 8.0 to 11.6 by axis.", "The remaining notes are on the crystal's structure and ground state.", "The gap of a halide in r²SCAN is typically 25 to 35% too narrow, by our tests."], "caution": "Some of these results are doubtful; see the notes after them.", "values": {"host_band_gap_eV": 11.85, "stable_charges": [1, 0, -1], "transition_levels": [{"charges": "+1/0", "above_valence_band_eV": 9.34, "below_conduction_band_eV": 2.51}, {"charges": "0/-1", "above_valence_band_eV": 9.46, "below_conduction_band_eV": 2.39}]}, "structure": {"origin_choice": 2, "cell": {"a": 5.445, "c": 11.635}, "sites": [["Sr", "4a", 0, 0.25, 0.125], ["Zn", "4b", 0, 0.25, 0.625], ["F", "16f", 0.1638, -0.0036, 0.7103]], "relaxed_in": "r²SCAN", "starting_structure": "a measured one from the Crystallography Open Database"}, "ground_state": {"method": "r²SCAN", "program": "our DFT code", "energy_above_hull_meV_per_atom": 17, "magnetic_order": "none"}, "notes_on_the_results": {"notes": ["VASP then ran DD-RSH-CAM on three of the defect's structures and on the perfect cell, with the atoms held. Those are the states that were stable in r²SCAN or might become so, and the hybrid hasn't tested any other charge. The valence-band top is the perfect cell's highest level, moved by r²SCAN's step from its k-point to the true top, and the gap of 11.9 eV is DD-RSH-CAM's by our DFT code. DD-RSH-CAM's share of exact exchange falls from 100% at short range to 45% at long range, which is the inverse of the crystal's electronic permittivity, and is half way between at 0.3 Å.", "As the Fermi level rises through the gap, the defect's charge goes from +1 to 0, then −1. (+1/0) lies 9.34 eV above the valence-band top and 2.51 eV below the conduction-band bottom. (0/−1) lies 9.46 eV above the valence-band top and 2.39 eV below the conduction-band bottom.", "Counting from the valence-band top, the study from r²SCAN's energies, in HSE06's gap of 7.6 eV, has (+1/−1) at 5.94 eV. That puts (+1/−1) 1.66 eV below HSE06's conduction-band bottom.", "At a charge of +1, its nearest Zn (at first 1.92 Å away) moves about 0.75 Å outwards. At a charge of 0, with one unpaired electron and 66% of the atoms' spin on one Zn, its nearest Zn (at first 1.92 Å away) moves about 0.3 Å inwards. At a charge of −1, its nearest Zn (at first 1.92 Å away) moves about 0.55 Å inwards.", "The charge 0 is stable by only 0.06 eV, which is within this method's error, so it may not be stable at all. In our tests on seven alkali halides, DD-RSH-CAM's gap was within 0.45 eV of the measured one in five, and 0.8 and 1.3 eV too wide in the two fluorides. So this gap may be too wide, and levels may lie nearer one edge or both than is given.", "Another form of this crystal is 2 meV per atom lower, so this one may be unstable to a distortion that this supercell can't hold."]}, "run_times": {"this_property": ["Our DFT code, r²SCAN DFPT permittivity and Born charges with their ground state (12 atoms, 75 k-points, further k-points of its own for the field's response): 8 s on 16 vCPUs (AMD EPYC).", "Our DFT code, RPA@r²SCAN dielectric matrix at one q-point with its ground state (12 atoms, 4 k-points, 720 empty bands, 150 eV screening cutoff): 15 s on 16 vCPUs (AMD EPYC).", "Our DFT code, DD-RSH-CAM single point (12 atoms, 32 k-points): 23 s on 16 vCPUs (AMD EPYC).", "Our DFT code, DD-RSH-CAM's screened stand-in single point with band energies (12 atoms, 32 k-points, bands at 1 k-point): 32 s on 16 vCPUs (AMD EPYC).", "Our DFT code, r²SCAN single point (12 atoms, 75 k-points): 8 s on 4 vCPUs (AMD EPYC).", "Our DFT code, HSE06 single point with band energies (12 atoms, 32 k-points, bands at 1 k-point): 25 s on 16 vCPUs (AMD EPYC).", "Our DFT code, r²SCAN single point with band energies (12 atoms, 128 k-points, bands at 4 k-points): 9 s on 4 vCPUs (AMD EPYC).", "Our DFT code, r²SCAN DFPT Γ-point phonons, permittivity and Born charges with their ground state (12 atoms, 75 k-points, further k-points of its own for the field's response): 16 s on 16 vCPUs (AMD EPYC).", "pydefect, finite-size charge corrections, 6 runs: 2 to 3 s each on 4 vCPUs (AMD EPYC), summing to 16 s.", "Its runs, timed or not, include those on the perfect crystal, and the semilocal search for the defect's structures."]}}